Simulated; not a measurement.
{"formula": "Cu2MgTe3", "space_group": "P2_1/m", "property": "electric field gradients and quadrupole couplings", "method": {"name": "r²SCAN+rVV10", "program": "dft", "known_error": "In our tests on 74 crystals, 83 quadrupole couplings of various elements lay typically 10% from the measured ones, and within 25% four times in five, though small ones can be far off."}, "notes": ["The gradients are for atoms at rest. Vzz is the tensor's principal value of largest size. A coupling is the size of eQVzz/h, for the isotope's tabulated quadrupole moment Q (Stone, IAEA, INDC(NDS)-0833, 2021). A site's number counts its element's sites in the structure's order.", "Spin–orbit coupling is left out, which can move the gradients at and beside Te. In our tests it moved some heavy elements' by next to nothing, and Bi's in Bi₂Se₃ by over half."], "caution": "Some of these results are doubtful; see the notes after them.", "structure": {"cell": {"a": 8.148, "b": 3.348, "c": 11.183, "beta": 103.57}, "sites": [["Cu", "2e", -0.0043, 0.25, 0.0863], ["Cu", "2e", 0.4032, 0.25, 0.4252], ["Mg", "2e", 0.7272, 0.25, 0.8012], ["Te", "2e", 0.0755, 0.25, 0.3273], ["Te", "2e", 0.2632, 0.25, 0.9827], ["Te", "2e", 0.3969, 0.25, 0.6596]], "relaxed_in": "r²SCAN+rVV10", "starting_structure": "a calculated one from the Alexandria database"}, "values": {"sites": {"Cu1": {"Vzz_1e21_V_per_m2": -4.13, "asymmetry": 0.46, "Vzz_axis": "along c (towards a neighbouring Te)", "isotope": "63Cu", "quadrupole_coupling_size_MHz": 21.9, "highest_NQR_line_MHz": 11.4}, "Cu2": {"Vzz_1e21_V_per_m2": -3.45, "asymmetry": 0.57, "Vzz_axis": "at 40° to its shortest bond (to Cu)", "isotope": "63Cu", "quadrupole_coupling_size_MHz": 18.3, "highest_NQR_line_MHz": 9.66}, "Mg": {"Vzz_1e21_V_per_m2": -0.64, "asymmetry": 0.95, "isotope": "25Mg", "quadrupole_coupling_size_MHz": 3.09, "highest_NQR_line_MHz": 0.823}, "Te1": {"Vzz_1e21_V_per_m2": 37.3, "asymmetry": 0.11}, "Te2": {"Vzz_1e21_V_per_m2": 32.8, "asymmetry": 0.91}, "Te3": {"Vzz_1e21_V_per_m2": 46.8, "asymmetry": 0.47}}}, "ground_state": {"method": "r²SCAN+rVV10", "program": "dft", "energy_above_hull_meV_per_atom": 111, "magnetic_order": "none"}, "notes_on_the_results": {"notes": ["At Cu1, a coarser mesh of k-points changes the gradient by 6%.", "At Cu2, a coarser mesh of k-points changes the gradient by 12%.", "By Löwdin's projections, Cu1's d orbitals hold 9.81 electrons, and dxy + dx²−y² − (dxz + dyz)/2 − dz² is −0.03, with z along the axis of Vzz; Cu2's d orbitals hold 9.80 electrons, and dxy + dx²−y² − (dxz + dyz)/2 − dz² is −0.04, with z along the axis of Vzz. These counts move charge from anions to cations, so they compare only between sites with like neighbours, and to about 0.03 electron. A positive imbalance makes Vzz more positive, but uneven p orbitals, which aren't counted, often outweigh it.", "At Mg, Te1, Te2 and Te3, a coarser mesh of k-points may change the gradient by up to a quarter, or by 0.04 × 10²¹ V/m² where it is small.", "Where the asymmetry is near 1, Vzz's sign and axis say little."]}, "run_times": {"this_property": ["r²SCAN+rVV10 single point with electric field gradients, 2 runs (12 atoms): 28 s (320 k-points) and 46 s (624 k-points) on 16 vCPUs (Intel Xeon).", "r²SCAN+rVV10 single point (12 atoms, 320 k-points): 45 s on 16 vCPUs (Intel Xeon).", "Together these used 32 vCPU-minutes."]}}